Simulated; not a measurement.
{"material": "amorphous Y₀.₇Ta₀.₃O₁.₃₁N₀.₃₃ on monolayer MoS₂", "family": "amorphous insulators on monolayer channels", "design": {"channel": "MoS2", "host": "Y", "guest": "Ta", "share": 0.3, "nitrogen": 0.2}, "what": "one periodic stack of amorphous Y₀.₇Ta₀.₃O₁.₃₁N₀.₃₃ and monolayer MoS₂, with two interfaces", "formula": "Mo12Ta12Y28H8N14O55S24", "method": "A stack is periodic, with one perfect trigonal prismatic sheet of 12 formula units between the two faces of a film of the insulator. The film was melted and quenched alone by the learned potential PET-MAD, with every mass set to 25 u, and four hydrogens on each face, which extra anions balance (two H₂O in an oxide). Restraints kept it within 21 Å, the anions apart, and each hydrogen on an anion near its face. That potential, with D3's dispersion, laid the sheet on the film and set the stack's height. Then r²SCAN+rVV10 relaxed its atoms for up to about eight steps at Γ, and r²SCAN at one other k-point lined up the sheet and the film's middle by the potentials at their atoms. The insulator's edges are medians over 6 cells of the glass alone, which PET-MAD quenched and r²SCAN relaxed. They are from PBE0 with 1/ε∞ of exact exchange, in one snapshot of PET-MAD's zero-point and 300 K vibrations. The sheet is cut from the 2H crystal, as r²SCAN+rVV10 relaxes that. Its edges are the free sheet's in HSE06, each moved as spin–orbit coupling moves r²SCAN's. The code is our DFT code, but for the crystal, the spin–orbit shifts and the glass's ε∞, which are VASP's.", "check_against_measurements": {"summary": "This method failed its check, against 20 barriers for holes by photoemission on MoS₂ and WS₂ of one or more layers. A change of insulator was 1.31 eV off (root mean square), where 0.5 was allowed and predicting no change gives 1.28. The values were 1.0 eV off, and the worst, one each of TiO₂ and ZnO, 2.5 eV. Three changes of channel on silica were 0.95 eV off, against 0.57. Six conduction edges by internal photoemission were from 0.4 eV too low to 1.4 eV too high. These figures are from before hydrogen was tethered to the anions in the melt. The channel's gap, which the barrier for electrons subtracts, is unchecked, as are the density, the permittivity and the bonds.", "properties": {}}, "caveats": ["The barriers rest on the dipoles of the film's faces, which the potential and the assumed amount of hydrogen set, and the standard errors leave that out. The potential feels no long-range field, and nothing keeps a film unpolarised. So a stack's barriers are for the film's middle, between faces whose own can differ by 2 eV. An insulator that is grown on a sheet may meet it quite differently, and its screening of the sheet's gap isn't included.", "A stack has a gap if r²SCAN gives it over 0.3 eV at its one k-point. The others are averaged in, and the mean is unsound if they are the majority.", "By our own rule, a cell is partly crystallised if its cations' strongest Bragg peak is over half a perfect crystal's. Glassy ones have 0.15 to 0.4 of it, and some lie between.", "The hybrid's gaps of these glasses can miss those of real films by about 2 eV either way. Silica's is 9.9 eV against a measured 8.9 (Afanas'ev and Stesmans, 2000).", "The quick quench leaves defects in some films, such as molecules of water, or silicon with under four anions."], "this_stack": {"electron_barrier_ev": 2.612, "hole_barrier_ev": 0.221, "r2scan_gap_at_one_k_point_ev": 1.317}, "mean_of_all_stacks": {"electron_barrier_ev": 3.009, "hole_barrier_ev": -0.177, "percent_with_a_gap": 86.667}, "partly_crystallised": false, "strongest_bragg_peak_of_the_cations": 0.26, "closest_pair_across_without_hydrogen": {"atoms": "S–N", "angstrom": 2.74}, "hydrogens_on_no_anion": 0, "oxygens_with_two_or_more_hydrogens": 0, "quench_ps": 14.1, "structure_from_learned_potential": {"lattice_angstrom": [[11.0, 0.0, 0.0], [-5.5, 9.526, 0.0], [0.0, 0.0, 23.354]], "sites_fractional": [["Mo", 0.1943, 0.6857, 0.0675], ["S", 0.8621, 0.3535, 0.0021], ["S", 0.8613, 0.3534, 0.1356], ["Mo", 0.364, 0.0238, 0.0671], ["S", 0.0279, 0.6869, 0.0018], ["S", 0.03, 0.6868, 0.1353], ["Mo", 0.1944, 0.186, 0.0673], ["S", 0.8641, 0.8542, 0.0022], ["S", 0.8621, 0.8536, 0.1354], ["Mo", 0.3604, 0.5193, 0.0672], ["S", 0.0282, 0.1877, 0.0018], ["S", 0.0288, 0.1861, 0.1349], ["Mo", 0.5302, 0.8544, 0.0673], ["S", 0.1936, 0.519, 0.0009], ["S", 0.1959, 0.5207, 0.1346], ["Mo", 0.5302, 0.3535, 0.067], ["S", 0.1961, 0.0199, 0.002], ["S", 0.1974, 0.0224, 0.1343], ["Mo", 0.6979, 0.688, 0.0674], ["S", 0.3614, 0.3528, 1.0], ["S", 0.3614, 0.3524, 0.1328], ["Mo", 0.863, 0.0193, 0.068], ["S", 0.5283, 0.6853, 0.0008], ["S", 0.529, 0.6878, 0.1331], ["Mo", 0.6957, 0.1876, 0.0686], ["S", 0.3629, 0.8541, 0.001], ["S", 0.3624, 0.8573, 0.1316], ["Mo", 0.8628, 0.52, 0.0686], ["S", 0.532, 0.1875, 0.0008], ["S", 0.5288, 0.1879, 0.1345], ["Mo", 0.0293, 0.854, 0.0689], ["S", 0.6989, 0.5213, 0.0015], ["S", 0.6963, 0.5206, 0.1338], ["Mo", 0.028, 0.3532, 0.0687], ["S", 0.6974, 0.0229, 0.0014], ["S", 0.6956, 0.0199, 0.1349], ["O", 0.7928, 0.1818, 0.3793], ["Y", 0.6107, 0.8269, 0.5021], ["N", 0.0033, 0.3741, 0.2861], ["Y", 0.4949, 0.039, 0.6388], ["O", 0.6046, 0.9642, 0.3072], ["O", 0.2478, 0.4404, 0.849], ["N", 0.388, 0.9167, 0.7245], ["O", 0.3407, 0.8476, 0.868], ["O", 0.6247, 0.6381, 0.6562], ["Y", 0.2281, 0.4047, 0.5019], ["O", 0.4562, 0.224, 0.8702], ["O", 0.0662, 0.4998, 0.5488], ["O", 0.2471, 0.0689, 0.5044], ["O", 0.639, 0.6302, 0.4998], ["Y", 0.5537, 0.069, 0.3736], ["O", 0.7784, 0.3948, 0.8365], ["O", 0.2052, 0.8421, 0.3213], ["O", 0.8504, 0.2631, 0.4954], ["Y", 0.2169, 0.1357, 0.4137], ["O", 0.0986, 0.0379, 0.5921], ["Ta", 0.5023, 0.3942, 0.3154], ["O", 0.6104, 0.0267, 0.5437], ["Y", 0.8039, 0.0566, 0.6169], ["Ta", 0.6882, 0.2402, 0.5321], ["Ta", 0.3679, 0.5232, 0.7889], ["O", 0.3072, 0.0802, 0.6508], ["Ta", 0.5952, 0.3801, 0.8305], ["N", 0.03, 0.8605, 0.4167], ["Y", 0.4067, 0.0284, 0.8091], ["Y", 0.5194, 0.7355, 0.3023], ["O", 0.2322, 0.3813, 0.717], ["Ta", 0.6427, 0.4984, 0.6964], ["Y", 0.8284, 0.4036, 0.3327], ["O", 0.7626, 0.8341, 0.3127], ["Y", 0.2388, 0.2359, 0.8627], ["O", 0.0765, 0.3853, 0.4319], ["O", 0.0008, 0.2633, 0.638], ["O", 0.0721, 0.0918, 0.704], ["O", 0.8977, 0.6029, 0.2942], ["O", 0.243, 0.0863, 0.7962], ["Y", 0.9716, 0.5094, 0.4661], ["N", 0.536, 0.5299, 0.2485], ["Y", 0.5473, 0.86, 0.8918], ["N", 0.3992, 0.6548, 0.7202], ["O", 0.2958, 0.3342, 0.5781], ["N", 0.7976, 0.5195, 0.6583], ["O", 0.3646, 0.741, 0.242], ["O", 0.5075, 0.8996, 0.4387], ["Y", 0.0069, 0.9538, 0.7861], ["Ta", 0.726, 0.7195, 0.849], ["O", 0.3108, 0.2844, 0.3317], ["O", 0.604, 0.9244, 0.6538], ["O", 0.5919, 0.5436, 0.3674], ["Y", 0.6102, 0.8727, 0.7424], ["O", 0.0383, 0.1958, 0.7999], ["O", 0.5783, 0.2052, 0.4618], ["O", 0.7915, 0.8759, 0.5671], ["O", 0.5145, 0.6937, 0.8261], ["O", 0.3573, 0.3506, 0.4499], ["O", 0.9796, 0.759, 0.5647], ["Y", 0.9427, 0.6034, 0.7797], ["Y", 0.945, 0.4311, 0.6376], ["Ta", 0.0243, 0.2349, 0.721], ["O", 0.1983, 0.7459, 0.4828], ["O", 0.6151, 0.5243, 0.8797], ["O", 0.0725, 0.6115, 0.3823], ["O", 0.482, 0.1816, 0.5654], ["Y", 0.1649, 0.3773, 0.3459], ["O", 0.1635, 0.6531, 0.7874], ["Y", 0.764, 0.2241, 0.7838], ["O", 0.748, 0.4394, 0.5301], ["O", 0.0305, 0.7985, 0.7284], ["N", 0.9183, 0.741, 0.8476], ["Y", 0.4042, 0.9854, 0.4959], ["O", 0.3317, 0.008, 0.408], ["Y", 0.76, 0.6426, 0.5777], ["O", 0.7727, 0.8379, 0.7804], ["Y", 0.1062, 0.8624, 0.643], ["O", 0.9499, 0.3802, 0.7327], ["O", 0.8022, 0.5058, 0.4123], ["O", 0.8128, 0.9717, 0.4583], ["Ta", 0.2261, 0.6852, 0.5643], ["N", 0.0501, 0.0357, 0.8871], ["O", 0.3139, 0.8882, 0.5822], ["Ta", 0.9257, 0.1624, 0.4348], ["O", 0.6125, 0.0135, 0.8204], ["O", 0.7356, 0.2317, 0.6139], ["Y", 0.8422, 0.7102, 0.3552], ["O", 0.5737, 0.2396, 0.761], ["Y", 0.9835, 0.9352, 0.5116], ["N", 0.5879, 0.2861, 0.3236], ["O", 0.3087, 0.593, 0.3327], ["O", 0.7163, 0.5553, 0.7725], ["O", 0.8166, 0.0958, 0.7203], ["O", 0.4708, 0.3638, 0.6598], ["Y", 0.5967, 0.4404, 0.4552], ["N", 0.1591, 0.6577, 0.6468], ["Ta", 0.2661, 0.7204, 0.7198], ["N", 0.4444, 0.4035, 0.7831], ["Y", 0.8301, 0.0548, 0.3072], ["N", 0.0177, 0.1374, 0.3709], ["Ta", 0.1686, 0.8134, 0.4001], ["O", 0.0727, 0.1712, 0.4882], ["Y", 0.3078, 0.2189, 0.7203], ["Ta", 0.2924, 0.1612, 0.5773], ["Y", 0.3887, 0.5263, 0.6399], ["N", 0.7293, 0.8347, 0.9059], ["Y", 0.1523, 0.6432, 0.2869], ["N", 0.3666, 0.6362, 0.5568], ["H", 0.6336, 0.5782, 0.2304], ["H", 0.4679, 0.4936, 0.2148], ["H", 0.0004, 0.3651, 0.2423], ["H", 0.3974, 0.8288, 0.2224], ["H", 0.0616, 0.9642, 0.9101], ["H", 0.953, 0.0185, 0.8978], ["H", 0.2614, 0.7624, 0.8525], ["H", 0.9734, 0.7615, 0.8847]]}, "structure_after_r2scan": {"lattice_angstrom": [[11.0, 0.0, 0.0], [-5.5, 9.526, 0.0], [0.0, 0.0, 23.354]], "sites_fractional": [["Mo", 0.2249, 0.7162, 0.0666], ["S", 0.8911, 0.3836, 0.9995], ["S", 0.8909, 0.3828, 0.1336], ["Mo", 0.393, 0.0525, 0.0656], ["S", 0.0582, 0.7164, 0.9998], ["S", 0.0591, 0.7167, 0.134], ["Mo", 0.2221, 0.2142, 0.0652], ["S", 0.8887, 0.8803, 1.0], ["S", 0.8908, 0.883, 0.1337], ["Mo", 0.3885, 0.5487, 0.0673], ["S", 0.0563, 0.2161, 0.9985], ["S", 0.057, 0.2148, 0.1329], ["Mo", 0.5582, 0.8826, 0.0671], ["S", 0.2238, 0.5496, 0.9994], ["S", 0.222, 0.5484, 0.1339], ["Mo", 0.5585, 0.3833, 0.0654], ["S", 0.2249, 0.049, 0.999], ["S", 0.2254, 0.0507, 0.1329], ["Mo", 0.7241, 0.7159, 0.0668], ["S", 0.3898, 0.3832, 0.9987], ["S", 0.3882, 0.3788, 0.1314], ["Mo", 0.8907, 0.0483, 0.0657], ["S", 0.5553, 0.7134, 0.0003], ["S", 0.557, 0.7162, 0.1339], ["Mo", 0.7244, 0.2167, 0.0667], ["S", 0.3926, 0.8836, 0.9999], ["S", 0.392, 0.8869, 0.1319], ["Mo", 0.8919, 0.5501, 0.0669], ["S", 0.5605, 0.218, 0.9986], ["S", 0.5582, 0.2179, 0.1332], ["Mo", 0.0578, 0.8832, 0.0669], ["S", 0.7274, 0.5513, 0.9997], ["S", 0.7244, 0.5485, 0.1332], ["Mo", 0.0571, 0.3825, 0.0664], ["S", 0.7234, 0.0494, 0.9993], ["S", 0.7255, 0.0497, 0.1336], ["O", 0.7818, 0.1732, 0.3807], ["Y", 0.6009, 0.8187, 0.5024], ["N", 0.9896, 0.3585, 0.2867], ["Y", 0.4867, 0.0301, 0.6384], ["O", 0.5942, 0.9594, 0.3066], ["O", 0.2379, 0.4307, 0.8515], ["N", 0.3777, 0.9074, 0.7241], ["O", 0.3332, 0.8332, 0.8687], ["O", 0.6186, 0.6362, 0.6565], ["Y", 0.2193, 0.397, 0.5028], ["O", 0.4445, 0.2122, 0.8724], ["O", 0.0557, 0.4906, 0.5489], ["O", 0.2368, 0.06, 0.5043], ["O", 0.6268, 0.6196, 0.501], ["Y", 0.5424, 0.0612, 0.3745], ["O", 0.7662, 0.381, 0.8369], ["O", 0.1975, 0.8323, 0.3215], ["O", 0.839, 0.254, 0.4958], ["Y", 0.2066, 0.1266, 0.4133], ["O", 0.0892, 0.0288, 0.5925], ["Ta", 0.4918, 0.3894, 0.3168], ["O", 0.5981, 0.0172, 0.544], ["Y", 0.7971, 0.0491, 0.6159], ["Ta", 0.6766, 0.2317, 0.5324], ["Ta", 0.3532, 0.5109, 0.7895], ["O", 0.3005, 0.0746, 0.6507], ["Ta", 0.5835, 0.3678, 0.8322], ["N", 0.0189, 0.8486, 0.4167], ["Y", 0.3954, 0.0159, 0.8093], ["Y", 0.51, 0.7321, 0.302], ["O", 0.2238, 0.3735, 0.7198], ["Ta", 0.6356, 0.4968, 0.6979], ["Y", 0.8173, 0.3944, 0.3333], ["O", 0.7511, 0.8266, 0.3141], ["Y", 0.2294, 0.2259, 0.8606], ["O", 0.0667, 0.3774, 0.4331], ["O", 0.9944, 0.2547, 0.6391], ["O", 0.0642, 0.082, 0.7036], ["O", 0.8898, 0.5935, 0.2935], ["O", 0.2343, 0.0745, 0.7953], ["Y", 0.9606, 0.5007, 0.4665], ["N", 0.5365, 0.5306, 0.2501], ["Y", 0.5424, 0.8487, 0.8888], ["N", 0.3909, 0.6474, 0.7206], ["O", 0.2878, 0.3264, 0.5788], ["N", 0.7885, 0.5105, 0.6612], ["O", 0.3565, 0.7434, 0.2399], ["O", 0.4962, 0.8895, 0.4384], ["Y", 0.9995, 0.9426, 0.7855], ["Ta", 0.7209, 0.7065, 0.8478], ["O", 0.2997, 0.2775, 0.3312], ["O", 0.5989, 0.918, 0.6535], ["O", 0.5815, 0.5377, 0.3692], ["Y", 0.603, 0.8605, 0.7411], ["O", 0.0357, 0.1826, 0.8006], ["O", 0.568, 0.1969, 0.4617], ["O", 0.7831, 0.8665, 0.567], ["O", 0.5063, 0.6821, 0.8259], ["O", 0.3456, 0.3422, 0.4489], ["O", 0.9707, 0.7495, 0.5652], ["Y", 0.9337, 0.5894, 0.7773], ["Y", 0.9349, 0.4212, 0.6376], ["Ta", 0.0153, 0.2243, 0.7217], ["O", 0.1882, 0.7376, 0.483], ["O", 0.61, 0.5149, 0.882], ["O", 0.0643, 0.6008, 0.3825], ["O", 0.473, 0.1733, 0.5653], ["Y", 0.155, 0.3694, 0.3473], ["O", 0.1552, 0.6405, 0.7878], ["Y", 0.7513, 0.2133, 0.7826], ["O", 0.7397, 0.4317, 0.5304], ["O", 0.024, 0.7883, 0.7285], ["N", 0.912, 0.7275, 0.8466], ["Y", 0.393, 0.9763, 0.4965], ["O", 0.3201, 0.9982, 0.4085], ["Y", 0.7503, 0.635, 0.5778], ["O", 0.765, 0.8224, 0.7784], ["Y", 0.1009, 0.8552, 0.643], ["O", 0.9404, 0.369, 0.7336], ["O", 0.793, 0.4994, 0.4117], ["O", 0.8032, 0.9639, 0.459], ["Ta", 0.2155, 0.6756, 0.5648], ["N", 0.05, 0.0222, 0.8908], ["O", 0.3021, 0.8787, 0.5827], ["Ta", 0.917, 0.1552, 0.4366], ["O", 0.604, 0.0023, 0.8195], ["O", 0.7266, 0.2217, 0.6142], ["Y", 0.8319, 0.7007, 0.3553], ["O", 0.559, 0.2277, 0.7628], ["Y", 0.975, 0.9264, 0.512], ["N", 0.576, 0.2818, 0.3265], ["O", 0.299, 0.5837, 0.3293], ["O", 0.7049, 0.5439, 0.775], ["O", 0.8097, 0.0855, 0.7217], ["O", 0.4637, 0.3624, 0.6622], ["Y", 0.5864, 0.4314, 0.4548], ["N", 0.1502, 0.6459, 0.6473], ["Ta", 0.2574, 0.711, 0.72], ["N", 0.4309, 0.3919, 0.7872], ["Y", 0.8213, 0.0491, 0.3106], ["N", 0.0093, 0.131, 0.3723], ["Ta", 0.1585, 0.8033, 0.4008], ["O", 0.0623, 0.1631, 0.4896], ["Y", 0.3003, 0.2105, 0.7205], ["Ta", 0.2821, 0.1526, 0.5771], ["Y", 0.3816, 0.5216, 0.6403], ["N", 0.7287, 0.8283, 0.9032], ["Y", 0.1406, 0.6347, 0.2873], ["N", 0.3559, 0.6273, 0.5567], ["H", 0.6359, 0.5774, 0.2339], ["H", 0.4706, 0.4953, 0.2159], ["H", 0.9901, 0.3569, 0.2427], ["H", 0.3938, 0.8419, 0.2318], ["H", 0.0605, 0.944, 0.9089], ["H", 0.9488, 0.9963, 0.8995], ["H", 0.2549, 0.7497, 0.8513], ["H", 0.9684, 0.7483, 0.8834]]}, "definitions": "The barrier for holes is the channel's valence edge less the insulator's, and that for electrons is the insulator's conduction edge less the channel's. By our own rule, the glass's valence edge passes over one filled level for every 20 anions, which in oxides usually puts it 0.2 to 0.7 eV under the highest, and with nitrogen can put it further. Its conduction edge passes over up to as many empty levels that are spread over fewer than ten atoms.", "run_times": ["r²SCAN and HSE06 on the channel in our DFT code, 2 runs (3 to 12 atoms): 8 to 30 s each on 16 vCPUs (AMD EPYC, Intel Xeon).", "melt, quench and vibrations of the glass with PET-MAD, 6 runs (95 atoms): 1,697 to 2,143 s each on 4 vCPUs (AMD EPYC).", "r²SCAN relaxation of the glass in our DFT code, 6 runs (95 atoms): 144 to 539 s each on 16 vCPUs (AMD EPYC, Intel Xeon).", "levels of the glass in our DFT code, once with HSE06 and twice with dielectric-dependent PBE0, 6 runs (95 atoms): 181 to 455 s each on 16 vCPUs (AMD EPYC, Intel Xeon).", "melt and quench of the film with PET-MAD, 16 runs (117 atoms): 1,217 to 2,464 s each on 4 vCPUs (AMD EPYC).", "relaxation of the sheet on the film with PET-MAD and D3, 16 runs (153 atoms): 369 to 781 s each on 4 vCPUs (AMD EPYC).", "r²SCAN+rVV10 relaxation of the stack in our DFT code, 15 runs (153 atoms): 61 to 150 s each on 16 vCPUs (AMD EPYC, Intel Xeon).", "r²SCAN+rVV10 relaxation of the stack in our DFT code, with no result as it stopped with an error, 2 runs: 111 to 113 s each on 16 vCPUs (AMD EPYC)."]}